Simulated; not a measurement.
{"formula": "Eu5Nb4O15", "space_group": "P-3m1", "property": "Bader charges", "method": {"name": "r²SCAN, with Bader's analysis of the density", "program": "our DFT code", "known_error": "In our tests on over 100 crystals, our DFT code's and VASP's mean charges of an element differed by 0.01 e in the median, and by about 0.3 e at most, in perchlorates, where our DFT code's match a calculation with all the electrons."}, "notes": ["Sites are numbered by element in the order of the structure's list, and are given only where an element's atoms differ by 0.05 e or more.", "A Bader charge is not an oxidation state: in a salt it's usually smaller, and in an alloy it also counts how the atoms share the space.", "Our own script averages the atoms' charges, and gives any maximum of the density on a bond between two like atoms of a non-metal or metalloid to those atoms.", "Electrons between the atoms, as in an electride, count as an atom's unless the density has a maximum there.", "The remaining notes are on the crystal's structure and ground state.", "r²SCAN can make the volume of a compound of divalent Eu 5% too small.", "r²SCAN can choose the wrong magnetic order in a metal."], "caution": "The crystal's structure or ground state is in some doubt; see the notes after the results.", "values": {"mean_charges_e": {"Eu": 1.71, "Nb": 2.77, "O": -1.31}, "charges_of_unlike_sites_e": {"O1": -1.34, "O2": -1.34, "O3": -1.26}, "mean_basin_volumes_Å3": {"Eu": 17.3, "Nb": 9.0, "O": 12.8}}, "structure": {"cell": {"a": 5.639, "c": 11.418}, "sites": [["Eu", "1a", 0, 0, 0], ["Eu", "2d", "1/3", "2/3", 0.2238], ["Eu", "2d", "1/3", "2/3", 0.5614], ["Nb", "2c", 0, 0, 0.32], ["Nb", "2d", "1/3", "2/3", 0.8954], ["O", "3e", 0.5, 0, 0], ["O", "6i", 0.1641, 0.8359, 0.8037], ["O", "6i", 0.1709, 0.8291, 0.3942]], "relaxed_in": "r²SCAN", "starting_structure": "a calculated one from the Materials Project"}, "ground_state": {"method": "r²SCAN", "program": "our DFT code", "energy_above_hull_meV_per_atom": 16, "magnetic_order": "ferrimagnetic", "kind_of_order_is_decided_in_this_method": false}, "notes_on_the_results": {"notes": ["The remaining notes are on the crystal's structure and ground state.", "The magnetic order is undecided, since the lowest states are too close to rank with confidence.", "r²SCAN puts europium's filled 4f states too high, which often closes a gap, and then makes its magnetic order unreliable. In that functional the crystal's electrons nearly fill whole bands, so the real one may well be a semiconductor."]}, "run_times": {"this_property": ["Our DFT code, r²SCAN single point with Bader charges (24 atoms, 450 k-points, spin-polarised): 2.0 min on 16 vCPUs (AMD EPYC)."]}}